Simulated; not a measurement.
{"formula": "PbO2", "space_group": "P4_2/mnm", "property": "Raman spectrum", "method": {"name": "harmonic modes at Γ, from force constants by perturbation theory in r²SCAN", "program": "The DFT code, with our own scripts for the modes and their symmetries", "known_error": "In our tests on 8 metals, half of 23 measured Raman lines were met within 2.1%, but three were 13 to 15% off."}, "notes": ["The lines' areas aren't calculated.", "The k-points can move a metal's low modes far: in our tests a denser mesh raised one by half in one metal, and made a large imaginary one real in another.", "The vibrations are calculated without spin–orbit coupling, which can shift them with such heavy atoms."], "caution": "Some of these results are doubtful; see the notes after them.", "values": {"lines_allowed_by_symmetry": 4, "strongest_line_cm-1": null, "strongest_line_percent_of_area": null, "strongest_line_efficiency_1e-9_per_cm_per_sr": null, "total_efficiency_1e-9_per_cm_per_sr": null, "lines": [{"frequency_cm-1": 19, "symmetry": "B1g", "kinetic_energy_and_motion": "O 100%"}, {"frequency_cm-1": 371, "symmetry": "Eg", "kinetic_energy_and_motion": "O 100%; stretches Pb–O"}, {"frequency_cm-1": 510, "symmetry": "A1g", "kinetic_energy_and_motion": "O 100%; stretches Pb–O"}, {"frequency_cm-1": 640, "symmetry": "B2g", "kinetic_energy_and_motion": "O 100%; stretches Pb–O"}], "optical_modes_by_where_symmetry_allows_them": {"Raman": "A1g + B1g + B2g + Eg", "infrared": "A2u + 3Eu", "neither Raman nor infrared": "A2g + 2B1u"}}, "structure": {"cell": {"a": 4.985, "c": 3.405}, "sites": [["Pb", "2a", 0, 0, 0], ["O", "4f", 0.3073, 0.3073, 0]], "relaxed_in": "r²SCAN", "starting_structure": "a measured one from the Crystallography Open Database"}, "measured": ["The measured highest Raman-active phonon that isn't an LO mode is 653 cm⁻¹, by Raman spectroscopy (Burgio et al., Analyst, 2001).", "A measured frequency includes anharmonicity, which a harmonic one leaves out, and a mode that the measurement doesn't see can lie higher."], "ground_state": {"method": "r²SCAN", "program": "dft", "energy_above_hull_meV_per_atom": 0, "magnetic_order": "none"}, "notes_on_the_results": {"notes": ["In frozen waves, with the same functional and other k-points, the mode nearest to the one at 19 cm⁻¹ lies at 35, so that frequency is doubtful.", "In r²SCAN the crystal has no gap, so any laser would be in resonance.", "The lowest frequency is too near zero to tell whether the crystal would distort, since for such a vibration a real one under 20 cm⁻¹ can't be told from an imaginary one.", "A separate calculation of its harmonic spectrum, by frozen waves, found no imaginary mode at its own wavevectors.", "The remaining notes are on the crystal's structure and ground state.", "The ground state's bands, in r²SCAN, touch or overlap only slightly, and that functional can close a real gap."]}, "run_times": {"this_property": ["r²SCAN DFPT Γ-point phonons with their ground state (6 atoms, 980 k-points): 2.4 min on 16 vCPUs (Intel Xeon)."]}}